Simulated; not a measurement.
{"formula": "Y3Co6Al2", "space_group": "Im-3m", "property": "orbital make-up of the electronic states", "method": {"name": "r²SCAN, with Löwdin's projections of the states", "program": "our DFT code", "known_error": "In our tests on 61 crystals, our DFT code and VASP agreed within 0.05 eV on a centre and 1 point on a share nine times in ten, but another choice of orbitals often changes a share by 10 to 60% of itself, and typically moves a centre by 0.1 eV, or by 0.3 for an early metal's d and 0.7 for a metal's p."}, "notes": ["Our DFT code projects the states on free atoms' orbitals, made orthogonal by Löwdin's method, and our own script averages over energy, so counts and shares are approximate.", "A shell's centre is the mean energy of the middle 80% of its filled states, over all its element's atoms, and its marks are the means around their 10% and 90% points. Its count includes its share of the bonds, so a formally empty shell has one too.", "Energies are from the Fermi level, and states are counted down to −12 eV, or −17 for Y 4d and Al 3p. A shell may have gaps between its marks, so its centre is a mean and needn't be a level. Weight in a distant band can pull a mark far out, and the centre too.", "Densities of states are of both spins, and are converged to about 5%, except beside narrow peaks and in dips. Those at the Fermi level are averaged over about 0.1 eV, so beside a steep edge they take in its tail.", "The rest of the states lies in shells that aren't named, such as most elements' outer s, or in no orbital, as between the atoms. Most metals' empty p shells aren't projected on, so their neighbours' counts and shares take in part of that weight.", "The d shell of Y is wide enough to take in part of the neighbours' states, so its weight in the filled states and at the Fermi level can be too high.", "The remaining notes are on the crystal's structure and ground state.", "r²SCAN puts the magnetic metals Cr, Fe and Co too low in energy beside many of their compounds, so one that has been made can seem unstable, most of all where that element is among its competing phases.", "r²SCAN can give a metal moments that are too large, or that the real one lacks, and can choose the wrong order."], "values": {"filled_shells": {"Y 4d": {"electrons_per_atom": 2.3, "centre_eV": -2.15, "lower_mark_eV": -5.0, "upper_mark_eV": -0.4}, "Co 3d": {"electrons_per_atom": 7.8, "centre_eV": -2.18, "lower_mark_eV": -3.7, "upper_mark_eV": -0.7}, "Al 3p": {"electrons_per_atom": 2.5, "centre_eV": -2.9, "lower_mark_eV": -5.1, "upper_mark_eV": -0.6}}, "states_at_the_fermi_level_per_eV_per_atom": 0.82, "mean_states_per_eV_per_atom_in_ranges_from_the_fermi_level": {"−1.5 to 0 eV": 1.1, "−0.3 to 0 eV": 0.84, "0 to 0.3 eV": 0.43, "0 to 1.5 eV": 0.84}, "shares_at_the_fermi_level_percent": {"Co 3d": 65, "Y 4d": 19, "Al 3p": 8, "the rest": 8}, "states_at_the_fermi_level_per_eV_per_atom_of_its_element": {"Y 4d": 0.57, "Co 3d": 0.98, "Al 3p": 0.37}}, "structure": {"cell": {"a": 8.911}, "sites": [["Y", "12e", 0.2885, 0, 0], ["Co", "24h", 0, 0.3374, 0.3374], ["Al", "8c", 0.25, 0.25, 0.25]], "relaxed_in": "r²SCAN", "starting_structure": "a guess, made by putting other elements into another crystal's structure, and relaxing or resizing it with learned potentials"}, "ground_state": {"method": "r²SCAN", "program": "our DFT code", "energy_above_hull_meV_per_atom": 26, "magnetic_order": "ferromagnetic"}, "notes_on_the_results": {"notes": ["Within 1.5 eV of the Fermi level the density of states, per eV and atom and averaged over about 0.1 eV, is highest (1.72) at −1.35 eV. Within 1.5 eV of the Fermi level it is lowest (0.32) at +0.20 eV."]}, "run_times": {"this_property": ["Our DFT code, r²SCAN single point with density of states (22 atoms, 6×6×6 k-mesh, 11×11×11 k-mesh for the density of states, spin-polarised): 99 s on 16 vCPUs (Intel Xeon)."]}}